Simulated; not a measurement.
{"formula": "Cu3Si", "space_group": "I4/mmm", "property": "surface energy and work function", "of": {"face": "(1 0 1)", "termination": "half a plane of Cu, with Si at 0.44 Å, Cu at 0.87 Å and Cu at 1.32 Å beneath it as cut"}, "method": {"name": "r²SCAN on a slab", "program": "dft", "known_error": "In our r²SCAN tests, work functions were 0.2 eV too low on average and up to 0.7 (37 faces of 16 crystals), and five elements' mean surface energies within 21% of measurement; compounds' are untested."}, "notes": ["The surface stress is rough: in our test on one face of a metal, it went from 0.8 to 1.9 N/m with the mesh and the thickness.", "The cut leaves half of one plane on each side, and a face that ends in a whole plane can have very different values.", "The cut breaks 37.6 Cu–Si (2.52 to 2.56 Å) and 30.1 Cu–Cu (2.52 to 2.56 Å) bonds per nm², for the two new faces together.", "The slab is bare and stoichiometric. A learned potential (PET-OMat) chose its cut and starting positions, from which r²SCAN relaxed it. A reconstruction may have been missed, and no other thickness was tried."], "caution": "The crystal's structure or ground state is in some doubt; see the notes after the results.", "structure": {"cell": {"a": 3.599, "c": 14.343}, "sites": [["Cu", "4c", 0, 0.5, 0], ["Cu", "4d", 0, 0.5, 0.25], ["Cu", "4e", 0, 0, 0.1235], ["Si", "4e", 0, 0, 0.3733]], "relaxed_in": "r²SCAN", "starting_structure": "a calculated one from the Alexandria database", "slab": {"atoms": 48, "thickness_A": 10.5, "surface_cell": {"a": 7.2, "b": 7.61, "gamma": 103.7}}}, "values": {"surface_energy_J_per_m2": 1.57, "work_function_eV": 4.66, "tensile_surface_stress_averaged_over_directions_N_per_m": 1.1, "outer_atoms_move_out_from_slab_middle_A": {"Cu": -0.17}}, "ground_state": {"method": "r²SCAN", "program": "dft", "energy_above_hull_meV_per_atom": 36, "magnetic_order": "none"}, "notes_on_the_results": {"notes": ["Another cut of this face gives 1.62 J/m², as the mean of its two sides.", "Another cut of this face gives 1.62 J/m².", "The remaining notes are on the crystal's structure and ground state.", "Another structure of this formula, one built by analogy in space group Pmmn, lies 24 meV per atom below the crystal."]}, "run_times": {"this_property": ["The learned potential PET-OMat, first guess at the structure, which DFT may not use (8 atoms): 12 s on 4 vCPUs (AMD EPYC).", "The learned potential PET-OMat, screening and relaxations of candidate slabs, 3 runs (at most 112 atoms): from 30 s (1 face) to 5.1 min (14 faces) on 16 vCPUs (AMD EPYC), summing to 6.9 min.", "r²SCAN relaxation in a fixed cell, 6 runs (cell with vacuum): from 13 s (16 atoms, 121 k-points, 4 steps) to 96 s (48 atoms, 30 k-points, 5 steps) on 16 vCPUs (AMD EPYC), summing to 4.9 min.", "r²SCAN single point, 6 runs: from 43 s (8 atoms, 2,112 k-points) to 2.1 min (48 atoms, 64 k-points, cell with vacuum) on 16 vCPUs (AMD EPYC), summing to 7.8 min.", "r²SCAN single point, 4 runs: from 53 s (16 atoms, 256 k-points, cell with vacuum) to 1.9 min (8 atoms, 2,432 k-points) on 4 vCPUs (AMD EPYC), summing to 5.0 min.", "Together these used 5.6 vCPU-hours.", "These runs were for 6 cuts of its faces together."]}}